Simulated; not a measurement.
{"formula": "C4H3BrO4", "space_group": "P-1", "property": "orbital make-up of the electronic states", "method": {"name": "r²SCAN+rVV10, with Löwdin's projections of the states", "program": "our DFT code", "known_error": "In our tests on 61 crystals, our DFT code and VASP agreed within 0.05 eV on a centre and 1 point on a share nine times in ten, but another choice of orbitals often changes a share by 10 to 60% of itself, and typically moves a centre by 0.1 eV, or by 0.3 for an early metal's d and 0.7 for a metal's p."}, "notes": ["Our DFT code projects the states on free atoms' orbitals, made orthogonal by Löwdin's method, and our own script averages over energy, so counts and shares are approximate.", "A shell's centre is the mean energy of the middle 80% of its filled states, over all its element's atoms, and its marks are the means around their 10% and 90% points. Its count includes its share of the bonds, so a formally empty shell has one too.", "Energies are from the valence-band top, and states are counted down to −12 eV. A shell may have gaps between its marks, so its centre is a mean and needn't be a level. Weight in a distant band can pull a mark far out, and the centre too.", "The shares of the highest filled and the lowest empty state are means over any states that are degenerate with them. Those within 0.3 eV can differ, since a flatter band nearby can outweigh that state.", "The rest of the states lies in shells that aren't named, such as most elements' outer s, or in no orbital, as between the atoms.", "These states are calculated without spin–orbit coupling, which would split Br 4p.", "The remaining notes are on the crystal's structure and ground state.", "In a crystal of molecules, the gap in r²SCAN+rVV10 was typically 35 to 45% narrower than by G₀W₀ in our tests."], "caution": "Some of these results are doubtful; see the notes after them.", "values": {"filled_shells": {"C 2p": {"electrons_per_atom": 2.2, "centre_eV": -5.09, "lower_mark_eV": -9.1, "upper_mark_eV": -1.1}, "H 1s": {"electrons_per_atom": 0.5, "centre_eV": -6.64, "lower_mark_eV": -10.1, "upper_mark_eV": -3.3}, "O 2p": {"electrons_per_atom": 4.6, "centre_eV": -3.68, "lower_mark_eV": -8.1, "upper_mark_eV": -0.8}, "Br 4p": {"electrons_per_atom": 4.9, "centre_eV": -1.51, "lower_mark_eV": -4.9, "upper_mark_eV": -0.1}}, "shares_within_0.3_eV_of_the_valence_band_top_percent": {"Br 4p": 59, "C 2p": 21, "O 2p": 19, "the rest": 1}, "shares_within_0.3_eV_of_the_conduction_band_bottom_percent": {"C 2p": 65, "O 2p": 27, "Br 4p": 4, "the rest": 4}, "shares_of_the_highest_filled_state_percent": {"Br 4p": 56, "C 2p": 34, "O 2p": 10, "the rest": 1}, "shares_of_the_lowest_empty_state_percent": {"C 2p": 66, "O 2p": 26, "Br 4p": 4, "the rest": 4}}, "structure": {"cell": {"a": 7.686, "b": 8.119, "c": 10.082, "alpha": 69.68, "beta": 69.28, "gamma": 77.23}, "sites": [["C", "2i", 0.0066, 0.1631, 0.1383], ["C", "2i", 0.1154, 0.808, 0.9572], ["C", "2i", 0.1527, 0.2557, 0.0897], ["C", "2i", 0.2808, 0.2474, 0.1708], ["C", "2i", 0.3524, 0.7423, 0.2433], ["C", "2i", 0.3488, 0.675, 0.5074], ["C", "2i", 0.42, 0.7472, 0.3607], ["C", "2i", 0.4337, 0.6989, 0.6119], ["H", "2i", 0.1663, 0.654, 0.1359], ["H", "2i", 0.1776, 0.3509, 0.9802], ["H", "2i", 0.3491, 0.8777, 0.0454], ["H", "2i", 0.3776, 0.1811, 0.3856], ["H", "2i", 0.4879, 0.3592, 0.1515], ["H", "2i", 0.4644, 0.175, 0.6769], ["O", "2i", 0.0896, 0.6639, 0.0685], ["O", "2i", 0.2261, 0.9115, 0.9314], ["O", "2i", 0.2677, 0.1541, 0.2988], ["O", "2i", 0.2563, 0.6316, 0.2561], ["O", "2i", 0.41, 0.3559, 0.0912], ["O", "2i", 0.3848, 0.6249, 0.7461], ["O", "2i", 0.4086, 0.8717, 0.1213], ["O", "2i", 0.4363, 0.1953, 0.4569], ["Br", "2i", 0.0639, 0.0106, 0.6793], ["Br", "2i", 0.143, 0.5456, 0.598]], "relaxed_in": "r²SCAN+rVV10", "starting_structure": "a measured one from the Crystallography Open Database"}, "ground_state": {"method": "r²SCAN+rVV10", "program": "our DFT code", "energy_above_hull_meV_per_atom": 200, "magnetic_order": "none"}, "notes_on_the_results": {"notes": ["What a shell has below the lowest energy that is counted, as in the 2s bands of N, O and F, is left out, so its count can be short. That limit may run through a band here, so the marks and centres of H 1s may depend on it.", "The remaining notes are on the crystal's structure and ground state.", "Its volume ends 7% smaller than in the measured structure from which it began. The calculation leaves out thermal and zero-point expansion."]}, "run_times": {"this_property": ["Our DFT code, r²SCAN+rVV10 single point with density of states (48 atoms, 48 k-points, 384-point k-mesh for the density of states): 91 s on 16 vCPUs (AMD EPYC)."]}}